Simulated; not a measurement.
{"series": "S crossing amorphous Ta–N", "what_changes": "the share of N", "about": "These values are gathered from the members' own records, and the series may have further members that aren't given here. A pair of members is compared in the methods that have both. The methods disagree on it if two put it in opposite orders, each by more than any stated margin, and it's otherwise too close to tell if one is within that margin. Signs are counted likewise. A percentage is null where the mean size is within the margin. Agreement between methods doesn't show that they're right.", "quantities": [{"quantity": "the solution energy at a cell's lowest site, from the element's gas (or diamond, or α-boron), in eV", "methods_and_checks": ["Plane-wave PAW DFT in VASP 6.6.1, as means over periodic cells of 100 to 120 atoms that learned potentials quenched. The learned potential PET-MAD-S 1.6 mapped the guest's sites and hops. r²SCAN chose among them, and relaxed the lowest site and the highest saddle. PBEsol and RPBE are single points on those structures, scaled to their own volumes of the host, and may themselves prefer others. No value includes vibrations, and the search can miss a lower site or chain. Between the cells of one glass, the activation energy of diffusion has a standard deviation of about 15%. The solution energy's is 0.06 eV for H in alloys and 0.2 eV in nitrides and carbides (of a typical 0.4 eV), 0.2 to 0.3 eV for N, O and F (about 10%), 0.3 to 0.4 eV for B, C and Cl (35 to 50%), and 0.2, 0.45 and 0.7 eV for He, S and Ar (about 20%). Br's is 0.7 eV, as large as its typical value. A smaller difference between two hosts may be chance. This sort of case hasn't been checked against measurements. For H in metallic glasses, the same calculation mostly gave barriers that were too high, by 30 to 80%, and too low a D."], "members": [{"member": "amorphous Ta₂N", "note": "Its record lists doubts.", "r²SCAN": -2.85, "PBEsol": -3.07, "RPBE": -2.29}, {"member": "amorphous TaN", "note": "The mean activation energies are over only 2 of the 3 cells. Its record lists doubts.", "r²SCAN": -1.79, "PBEsol": -2.24, "RPBE": -1.33}, {"member": "amorphous Ta₄N₅", "note": "The mean activation energies are over only 2 of the 3 cells. Its record lists doubts.", "r²SCAN": -1.96, "PBEsol": -2.26, "RPBE": -1.38}], "agreement": {"margin": 0.05, "all methods": {"on_each_member's_sign": {"agree": 3, "disagree": 0}, "on_each_pair's_order": {"agree": 2, "disagree": 0, "too_close_to_tell": 1}}, "PBEsol against r²SCAN": {"on_each_member's_sign": {"agree": 3, "disagree": 0}, "on_each_pair's_order": {"agree": 2, "disagree": 0, "too_close_to_tell": 1}, "mean_difference": -0.323, "mean_absolute_difference_as_percent_of_the_mean_size": 14.7, "mean_absolute_difference_in_changes_between_members_as_percent_of_their_mean_size": 21.7}, "RPBE against r²SCAN": {"on_each_member's_sign": {"agree": 3, "disagree": 0}, "on_each_pair's_order": {"agree": 2, "disagree": 0, "too_close_to_tell": 1}, "mean_difference": 0.533, "mean_absolute_difference_as_percent_of_the_mean_size": 24.2, "mean_absolute_difference_in_changes_between_members_as_percent_of_their_mean_size": 11.3}}}, {"quantity": "the activation energy of permeation: the highest saddle on the lowest endless chain, from the element's gas (or diamond, or α-boron), in eV", "methods_and_checks": ["Plane-wave PAW DFT in VASP 6.6.1, as means over periodic cells of 100 to 120 atoms that learned potentials quenched. The learned potential PET-MAD-S 1.6 mapped the guest's sites and hops. r²SCAN chose among them, and relaxed the lowest site and the highest saddle. PBEsol and RPBE are single points on those structures, scaled to their own volumes of the host, and may themselves prefer others. No value includes vibrations, and the search can miss a lower site or chain. Between the cells of one glass, the activation energy of diffusion has a standard deviation of about 15%. The solution energy's is 0.06 eV for H in alloys and 0.2 eV in nitrides and carbides (of a typical 0.4 eV), 0.2 to 0.3 eV for N, O and F (about 10%), 0.3 to 0.4 eV for B, C and Cl (35 to 50%), and 0.2, 0.45 and 0.7 eV for He, S and Ar (about 20%). Br's is 0.7 eV, as large as its typical value. A smaller difference between two hosts may be chance. This sort of case hasn't been checked against measurements. For H in metallic glasses, the same calculation mostly gave barriers that were too high, by 30 to 80%, and too low a D."], "members": [{"member": "amorphous Ta₂N", "note": "Its record lists doubts.", "PBEsol": 0.69, "RPBE": 1.24}, {"member": "amorphous TaN", "note": "The mean activation energies are over only 2 of the 3 cells. Its record lists doubts.", "r²SCAN": 3.15, "PBEsol": 2.17, "RPBE": 3.1}, {"member": "amorphous Ta₄N₅", "note": "The mean activation energies are over only 2 of the 3 cells. Its record lists doubts.", "r²SCAN": 2.66, "PBEsol": 1.99, "RPBE": 2.75}]}, {"quantity": "the activation energy of diffusion: the highest saddle on the lowest endless chain, over the lowest site, in eV", "methods_and_checks": ["Plane-wave PAW DFT in VASP 6.6.1, as means over periodic cells of 100 to 120 atoms that learned potentials quenched. The learned potential PET-MAD-S 1.6 mapped the guest's sites and hops. r²SCAN chose among them, and relaxed the lowest site and the highest saddle. PBEsol and RPBE are single points on those structures, scaled to their own volumes of the host, and may themselves prefer others. No value includes vibrations, and the search can miss a lower site or chain. Between the cells of one glass, the activation energy of diffusion has a standard deviation of about 15%. The solution energy's is 0.06 eV for H in alloys and 0.2 eV in nitrides and carbides (of a typical 0.4 eV), 0.2 to 0.3 eV for N, O and F (about 10%), 0.3 to 0.4 eV for B, C and Cl (35 to 50%), and 0.2, 0.45 and 0.7 eV for He, S and Ar (about 20%). Br's is 0.7 eV, as large as its typical value. A smaller difference between two hosts may be chance. This sort of case hasn't been checked against measurements. For H in metallic glasses, the same calculation mostly gave barriers that were too high, by 30 to 80%, and too low a D."], "members": [{"member": "amorphous Ta₂N", "note": "Its record lists doubts.", "r²SCAN": 3.9, "PBEsol": 3.76, "RPBE": 3.52}, {"member": "amorphous TaN", "note": "The mean activation energies are over only 2 of the 3 cells. Its record lists doubts.", "r²SCAN": 5.06, "PBEsol": 4.48, "RPBE": 4.58}, {"member": "amorphous Ta₄N₅", "note": "The mean activation energies are over only 2 of the 3 cells. Its record lists doubts.", "r²SCAN": 4.43, "PBEsol": 3.95, "RPBE": 3.91}], "agreement": {"margin": 0.05, "all methods": {"on_each_member's_sign": {"agree": 3, "disagree": 0}, "on_each_pair's_order": {"agree": 3, "disagree": 0}}, "PBEsol against r²SCAN": {"on_each_member's_sign": {"agree": 3, "disagree": 0}, "on_each_pair's_order": {"agree": 3, "disagree": 0}, "mean_difference": -0.4, "mean_absolute_difference_as_percent_of_the_mean_size": 9.0, "mean_absolute_difference_in_changes_between_members_as_percent_of_their_mean_size": 37.9}, "RPBE against r²SCAN": {"on_each_member's_sign": {"agree": 3, "disagree": 0}, "on_each_pair's_order": {"agree": 3, "disagree": 0}, "mean_difference": -0.46, "mean_absolute_difference_as_percent_of_the_mean_size": 10.3, "mean_absolute_difference_in_changes_between_members_as_percent_of_their_mean_size": 12.1}}}]}